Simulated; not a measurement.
{"material": "amorphous Zr₀.₇Sr₀.₃O₁.₇ on 4H-SiC", "family": "amorphous insulators on GaN and silicon carbide", "design": {"channel": "4H-SiC", "host": "Zr", "guest": "Sr", "share": 0.3, "nitrogen": 0}, "what": "one cell of amorphous Zr₀.₇Sr₀.₃O₁.₇", "formula": "Sr11Zr26O63", "method": "Quenched from the melt with the learned potential PET-MAD, which also gave the vibrations, and relaxed with its cell in r²SCAN (our DFT code). The gap with vibrations is from one snapshot, so its difference from the gap at rest is noisy. A gap is at Γ. It passes over one filled level for every 20 anions, and up to as many empty ones that are spread over fewer than ten atoms. The optical permittivity is from r²SCAN in VASP.", "check_against_measurements": {"summary": "Barriers for holes were compared with 18 photoemission values from three groups, mostly of simple oxides on GaN. A change of insulator within one group's values was 0.63 eV off, against 1.03 eV for predicting no change, but among the metal oxides alone it was hardly better than predicting no change. Barriers for electrons failed the same check (1.6 eV off, no better than no change), and oxynitrides, the interface's own dipole and the other properties are unchecked.", "properties": {"barrier for holes": {"bar": "missed, with an error in a change of 0.63 eV, where 0.5 was allowed and predicting no change gives 1.03", "least_change_taken_as_resolved": "0.65 eV"}}, "failed": {"barrier for electrons": "an error in a change of 1.63 eV, against a bar of 0.50 and 1.60 for predicting no change"}}, "known_limit": "Against 12 measured cases on GaN and SiC, ten of this method's conduction edges were within about 0.8 eV, as often high as low. MgO's was about 3 eV too low, and that of an oxide of Al and Ti 1.5 eV too high. So a change in the barrier for electrons between insulators was no better than predicting none.", "caveats": ["By our own rule, a cell is partly crystallised if its cations' strongest Bragg peak is over half a perfect crystal's. Glassy ones have 0.15 to 0.4 of it, and some lie between.", "The hybrid's gaps of these glasses can miss those of real films by about 2 eV either way. Silica's is 9.9 eV against a measured 8.9 (Afanas'ev and Stesmans, 2000), and MgO's barriers on GaN are 2.3 eV for holes and 0.1 for electrons, against a measured 1.2 and 2.8 (Supardan and colleagues, 2019)."], "quench_ps": 13.8, "partly_crystallised": false, "density_g_cm3": 4.996, "optical_permittivity_zz": 3.951, "gap_ev": {"r2scan": 4.412, "hse06": 5.181, "dielectric_dependent_pbe0": 5.97, "dielectric_dependent_pbe0_with_vibrations": 5.92}, "cations": {"Sr": {"anions_around": 7.182, "median_bond_angstrom": 2.591}, "Zr": {"anions_around": 6.0, "median_bond_angstrom": 2.105}}, "largest_force_left_ev_angstrom": 0.05, "structure_from_learned_potential": {"lattice_angstrom": [[11.402, 0.0, 0.0], [0.0, 11.402, 0.0], [0.0, 0.0, 11.402]], "sites_fractional": [["Sr", 0.0667, 0.5904, 0.9798], ["O", 0.4976, 0.4122, 0.5785], ["O", 0.8159, 0.3006, 0.4531], ["Zr", 0.7568, 0.6867, 0.0402], ["Sr", 0.9167, 0.4632, 0.2354], ["Zr", 0.458, 0.0811, 0.3604], ["Zr", 0.2061, 0.2779, 0.2162], ["Zr", 0.6046, 0.9396, 0.642], ["O", 0.0112, 0.1506, 0.9615], ["O", 0.926, 0.6913, 0.124], ["O", 0.9595, 0.7511, 0.5809], ["Zr", 0.3606, 0.5667, 0.131], ["O", 0.2616, 0.4456, 0.2063], ["O", 0.5884, 0.7384, 0.0305], ["O", 0.1505, 0.919, 0.0128], ["Zr", 0.7942, 0.4762, 0.7823], ["Zr", 0.2971, 0.9515, 0.6383], ["O", 0.0135, 0.3999, 0.0512], ["Sr", 0.1327, 0.7573, 0.4352], ["Zr", 0.8953, 0.2767, 0.615], ["O", 0.6382, 0.0982, 0.7062], ["O", 0.9284, 0.4644, 0.5967], ["O", 0.5233, 0.9425, 0.4815], ["O", 0.3327, 0.1986, 0.3022], ["Zr", 0.0811, 0.0658, 0.0911], ["Sr", 0.6105, 0.3727, 0.1074], ["O", 0.9219, 0.3316, 0.7968], ["O", 0.7785, 0.8891, 0.641], ["Zr", 0.3909, 0.259, 0.5812], ["Sr", 0.1379, 0.2714, 0.8164], ["Sr", 0.3922, 0.0872, 0.9178], ["O", 0.5103, 0.6516, 0.4684], ["Zr", 0.8792, 0.7599, 0.7634], ["O", 0.9086, 0.9232, 0.3897], ["Sr", 0.4261, 0.4262, 0.8261], ["Sr", 0.4538, 0.7758, 0.8718], ["O", 0.0518, 0.7185, 0.8083], ["Zr", 0.5578, 0.8914, 0.1412], ["O", 0.4465, 0.9588, 0.7374], ["O", 0.788, 0.1385, 0.9181], ["Zr", 0.6683, 0.2231, 0.8228], ["O", 0.0723, 0.2864, 0.6061], ["O", 0.2087, 0.0328, 0.7798], ["O", 0.7433, 0.3753, 0.9267], ["O", 0.8484, 0.6076, 0.8953], ["Zr", 0.6409, 0.6044, 0.321], ["Zr", 0.5777, 0.6096, 0.6383], ["O", 0.447, 0.4854, 0.0157], ["O", 0.0081, 0.5681, 0.4068], ["O", 0.2653, 0.3437, 0.5024], ["O", 0.0771, 0.1429, 0.2482], ["O", 0.5311, 0.2472, 0.9165], ["Zr", 0.6485, 0.3529, 0.4835], ["O", 0.3167, 0.8065, 0.5352], ["O", 0.7246, 0.3273, 0.674], ["Zr", 0.0948, 0.4326, 0.4999], ["Zr", 0.2564, 0.8335, 0.1604], ["O", 0.9676, 0.928, 0.7594], ["O", 0.1969, 0.5742, 0.5512], ["O", 0.2238, 0.1826, 0.0659], ["O", 0.8083, 0.692, 0.3499], ["O", 0.5387, 0.2071, 0.4682], ["O", 0.7826, 0.6342, 0.6764], ["O", 0.5786, 0.0472, 0.243], ["O", 0.5837, 0.771, 0.6994], ["O", 0.1201, 0.9465, 0.5584], ["Zr", 0.4331, 0.7995, 0.4002], ["O", 0.6986, 0.5393, 0.4964], ["Sr", 0.3682, 0.5035, 0.413], ["Sr", 0.8516, 0.1357, 0.3106], ["O", 0.7219, 0.56, 0.1591], ["Zr", 0.9374, 0.9419, 0.5678], ["O", 0.2577, 0.8059, 0.7687], ["Zr", 0.9075, 0.8304, 0.2362], ["O", 0.3959, 0.8995, 0.0608], ["O", 0.6199, 0.5103, 0.7776], ["O", 0.3444, 0.2473, 0.7439], ["Zr", 0.7845, 0.9809, 0.9973], ["O", 0.0846, 0.3461, 0.3474], ["O", 0.9108, 0.9974, 0.1323], ["Zr", 0.8686, 0.6178, 0.5068], ["O", 0.404, 0.6115, 0.7155], ["O", 0.5698, 0.7766, 0.2812], ["O", 0.7514, 0.8502, 0.1402], ["O", 0.8185, 0.2764, 0.1493], ["O", 0.0933, 0.8545, 0.2343], ["O", 0.6149, 0.9906, 0.0], ["O", 0.92, 0.1145, 0.5466], ["Sr", 0.1369, 0.1392, 0.4579], ["O", 0.6258, 0.4126, 0.3259], ["O", 0.3352, 0.0906, 0.5281], ["Zr", 0.1193, 0.8937, 0.839], ["O", 0.3636, 0.9347, 0.2934], ["O", 0.4867, 0.5599, 0.2445], ["O", 0.2557, 0.6919, 0.0524], ["Zr", 0.2304, 0.6315, 0.7143], ["O", 0.2031, 0.5006, 0.8193], ["O", 0.3055, 0.7116, 0.2899], ["Zr", 0.8934, 0.2881, 0.9926], ["O", 0.8049, 0.8323, 0.9099]]}, "structure_after_r2scan": {"lattice_angstrom": [[11.607, 0.02, 0.129], [0.02, 11.296, 0.357], [0.129, 0.357, 11.023]], "sites_fractional": [["Sr", 0.088, 0.5726, 0.0161], ["O", 0.4945, 0.4041, 0.5976], ["O", 0.7862, 0.2527, 0.484], ["Zr", 0.7695, 0.6947, 0.039], ["Sr", 0.8893, 0.4609, 0.256], ["Zr", 0.4367, 0.107, 0.3387], ["Zr", 0.1607, 0.2901, 0.1887], ["Zr", 0.5935, 0.9598, 0.6351], ["O", 0.9223, 0.1098, 0.0279], ["O", 0.9294, 0.6657, 0.1356], ["O", 0.9523, 0.7455, 0.588], ["Zr", 0.361, 0.57, 0.1526], ["O", 0.2324, 0.4549, 0.1581], ["O", 0.6156, 0.7742, 0.0163], ["O", 0.211, 0.952, 0.0085], ["Zr", 0.7816, 0.4604, 0.8038], ["Zr", 0.2911, 0.9428, 0.6344], ["O", 0.0165, 0.3771, 0.0861], ["Sr", 0.1388, 0.765, 0.433], ["Zr", 0.8869, 0.2498, 0.6357], ["O", 0.5869, 0.1303, 0.6905], ["O", 0.9138, 0.4426, 0.5712], ["O", 0.5221, 0.9607, 0.4689], ["O", 0.3032, 0.2066, 0.2683], ["Zr", 0.0759, 0.0386, 0.0993], ["Sr", 0.6038, 0.3707, 0.1291], ["O", 0.9298, 0.356, 0.8302], ["O", 0.7654, 0.9407, 0.6167], ["Zr", 0.3865, 0.258, 0.5865], ["Sr", 0.1377, 0.2899, 0.8214], ["Sr", 0.3655, 0.0846, 0.908], ["O", 0.5232, 0.6712, 0.47], ["Zr", 0.9022, 0.7283, 0.7756], ["O", 0.9175, 0.9104, 0.3832], ["Sr", 0.4289, 0.4199, 0.845], ["Sr", 0.4555, 0.7624, 0.8846], ["O", 0.0678, 0.7017, 0.8268], ["Zr", 0.5979, 0.9185, 0.115], ["O", 0.436, 0.9541, 0.7376], ["O", 0.8387, 0.1331, 0.7878], ["Zr", 0.655, 0.1914, 0.8404], ["O", 0.0612, 0.284, 0.6189], ["O", 0.192, 0.0268, 0.7688], ["O", 0.7307, 0.3364, 0.9434], ["O", 0.855, 0.5898, 0.9138], ["Zr", 0.6317, 0.6024, 0.3272], ["Zr", 0.5829, 0.619, 0.6513], ["O", 0.4596, 0.522, 0.0252], ["O", 0.0094, 0.5837, 0.4035], ["O", 0.2612, 0.3524, 0.5078], ["O", 0.0537, 0.1335, 0.2454], ["O", 0.519, 0.2346, 0.9315], ["Zr", 0.6447, 0.3484, 0.5016], ["O", 0.3223, 0.8004, 0.5312], ["O", 0.7237, 0.3295, 0.6941], ["Zr", 0.0867, 0.4313, 0.5012], ["Zr", 0.2832, 0.8509, 0.1521], ["O", 0.9661, 0.9131, 0.7609], ["O", 0.1744, 0.5742, 0.5753], ["O", 0.1686, 0.1871, 0.0351], ["O", 0.8014, 0.6848, 0.3498], ["O", 0.5185, 0.2332, 0.4379], ["O", 0.7914, 0.6201, 0.6893], ["O", 0.5626, 0.0695, 0.2201], ["O", 0.5904, 0.7817, 0.6974], ["O", 0.123, 0.9366, 0.5539], ["Zr", 0.4451, 0.8197, 0.3927], ["O", 0.69, 0.5396, 0.5146], ["Sr", 0.3623, 0.5396, 0.4727], ["Sr", 0.8357, 0.1244, 0.3249], ["O", 0.7008, 0.5712, 0.1526], ["Zr", 0.9361, 0.9391, 0.5655], ["O", 0.2606, 0.8014, 0.7789], ["Zr", 0.9138, 0.8028, 0.2421], ["O", 0.4331, 0.9136, 0.0576], ["O", 0.614, 0.5207, 0.8044], ["O", 0.3325, 0.2504, 0.7543], ["Zr", 0.8518, 0.987, 0.905], ["O", 0.0727, 0.3471, 0.3469], ["O", 0.996, 0.9107, 0.9923], ["Zr", 0.8648, 0.611, 0.512], ["O", 0.4024, 0.6073, 0.7071], ["O", 0.5717, 0.7919, 0.2608], ["O", 0.789, 0.8671, 0.1385], ["O", 0.8042, 0.2859, 0.1716], ["O", 0.1015, 0.8694, 0.2143], ["O", 0.6834, 0.0335, 0.9548], ["O", 0.944, 0.1114, 0.5329], ["Sr", 0.1381, 0.145, 0.4547], ["O", 0.6768, 0.4229, 0.3357], ["O", 0.3333, 0.0951, 0.5223], ["Zr", 0.1229, 0.8867, 0.8576], ["O", 0.3483, 0.9499, 0.2949], ["O", 0.4771, 0.5265, 0.2825], ["O", 0.279, 0.7067, 0.0506], ["Zr", 0.2291, 0.6292, 0.7331], ["O", 0.2139, 0.493, 0.8479], ["O", 0.321, 0.7147, 0.2899], ["Zr", 0.8887, 0.2841, 0.0163], ["O", 0.7995, 0.8168, 0.8844]]}, "run_times": ["r²SCAN and HSE06 on the channel's crystal in our DFT code (8 atoms): 8 s on 16 vCPUs (Intel Xeon).", "melt, quench and vibrations of the glass with PET-MAD, 6 runs (100 atoms): 2,258 to 2,387 s each on 4 vCPUs (AMD EPYC).", "r²SCAN relaxation of the glass in our DFT code, 6 runs (100 atoms): 114 to 453 s each on 16 vCPUs (AMD EPYC, Intel Xeon).", "levels of the glass in our DFT code, once with HSE06 and twice with dielectric-dependent PBE0, 6 runs (100 atoms): 224 to 895 s each on 16 vCPUs (AMD EPYC, Intel Xeon).", "melt and quench of the insulator on the channel with PET-MAD, 10 runs (272 atoms): 865 to 20,184 s each on 16 vCPUs (AMD EPYC, Intel Xeon).", "r²SCAN relaxation of the stack in our DFT code, 10 runs (368 atoms): 160 to 778 s each on 16 vCPUs (AMD EPYC, Intel Xeon)."]}